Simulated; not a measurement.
{"formula": "MgBe2Te3", "space_group": "Cc", "property": "self-trapping of a carrier as a small polaron", "of": {"carrier": "hole"}, "method": {"name": "r²SCAN+rVV10 supercell at one k-point, searched from several distortions in PBEsol, with the carrier's self-interaction avoided by taking its energy from an orbital of the distorted, neutral cell and its forces from a run with a twentieth of it", "program": "VASP 6.6.1, with our DFT code for the permittivities", "known_error": "In 34 cases in oxides and halides, of which only three were free holes, it agreed with measurement on whether a carrier traps itself."}, "notes": ["A starting distortion around a single atom was calculated for Te, and for no other element.", "Only a few of the crystal's bonds and sites were distorted, so a trap elsewhere isn't ruled out.", "The values leave out spin–orbit coupling.", "The remaining notes are on the crystal's structure and ground state.", "The gap in r²SCAN+rVV10 is typically 20 to 30% too narrow, by our tests.", "With spin–orbit coupling a gap in r²SCAN+rVV10 is usually too narrow, so it needn't be nearer the real one than the gap without."], "values": {"trapping_energy_eV": 0.0}, "structure": {"cell": {"a": 7.219, "b": 12.614, "c": 7.152, "beta": 108.58}, "sites": [["Mg", "4a", 0, 0.0862, 0], ["Be", "4a", 0.0011, 0.4165, 0.9937], ["Be", "4a", 0.497, 0.2427, 0.9929], ["Te", "4a", 0.3554, 0.3986, 0.0976], ["Te", "4a", 0.3602, 0.233, 0.6262], ["Te", "4a", 0.4034, 0.08, 0.1295]], "relaxed_in": "r²SCAN+rVV10", "starting_structure": "a calculated one from the Alexandria database"}, "ground_state": {"method": "r²SCAN+rVV10", "program": "our DFT code", "energy_above_hull_meV_per_atom": 45, "magnetic_order": "none"}, "notes_on_the_results": {"notes": ["The supercell has 48 atoms, and its images lie 11.0 Å apart. In that cell, at one mean-value k-point, away from Γ, VASP relaxed five starting distortions with PBEsol, in which none bound the hole, and then the likeliest of them with r²SCAN+rVV10. In r²SCAN+rVV10, at that k-point, the undistorted cell's highest filled orbital is 92% on Te and 6% on Be, counting only what lies within spheres about the atoms.", "No self-trapped hole was found. From the likeliest starting structure it spread too far to count as localised in both functionals, even when the forces that it exerts on the atoms were artificially increased. So the trapping energy is given as 0. A large polaron, wider than the cell, isn't ruled out."]}, "run_times": {"this_property": ["Our DFT code, r²SCAN single point, 2 runs (12 atoms): 15 s (36 k-points) and 30 s (135 k-points) on 4 vCPUs (AMD EPYC).", "Our DFT code, r²SCAN single point with band energies (12 atoms, 36 k-points, bands at 79 k-points): 15 s on 16 vCPUs (AMD EPYC).", "Our DFT code, r²SCAN single point with band energies, 2 runs (12 atoms, 36 k-points): 17 s (bands at 8 k-points) and 21 s (bands at 20 k-points) on 4 vCPUs (AMD EPYC).", "Our DFT code, r²SCAN DFPT Γ-point phonons, permittivity and Born charges with their ground state (12 atoms, 60 k-points, further k-points of its own for the field's response): 6.7 min on 4 vCPUs (Intel Xeon Platinum 8488C)."]}}